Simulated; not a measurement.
{"formula": "Ca2Cu7Al12", "space_group": "P-3", "property": "optical response and colour of a metal", "method": {"name": "r²SCAN", "program": "dft", "known_error": "In our tests on 21 metals, its reflectance near 633 nm missed the measured one by 4 percentage points in the median, but by 19 to 28 in copper, TiN and AuAl₂, and in an earlier test by 38 in VN."}, "notes": ["The spectrum is that of independent particles, without local fields or spin–orbit coupling. The free electrons' damping isn't calculated, but taken as 0.1 eV. The transitions between bands are smeared by 0.1 eV, and their lifetimes, which would smooth peaks and dips, are left out.", "A reflectance is a flat surface's at normal incidence, and the colour is that of its mirror reflection in daylight. They and ε are means over polarisations. The film is free-standing and has that mean ε, and the sunlight is AM1.5G. The sphere is far smaller than the wavelength, and a value for a range is a mean over photon energy.", "r²SCAN puts the filled d bands of Cu too high, so any transitions from them begin too low, in a true metal by some tenths of an eV.", "The lowest plasmon is taken as the first energy at which ε₁ rises through zero with an ε₂ under 2, or under 5 if that zero is sharp. The strongest peak of energy loss can lie far higher. Over 8 eV ε₁ often grazes zero, so the plasmon can be many eV wide, and another zero could have counted. Its energy hasn't been tested against measurement."], "values": {"unscreened_plasma_energy_of_free_electrons_eV": 4.71, "least_unscreened_plasma_energy_over_polarisations_eV": 4.22, "polarisation_of_plasmon_and_onset": "along c", "lowest_plasmon_eV": 14.61, "interband_onset_eV": null, "reflectance_percent": {"450 nm": 65, "550 nm": 67, "633 nm": 65, "650 nm": 64}, "permittivity_at_633_nm": {"ε1": -8.6, "ε2": 28}, "interband_ε2": {"0.5 eV": 112, "0.75 eV": 70, "1 eV": 52, "1.25 eV": 39, "1.5 eV": 29, "2 eV": 28, "3 eV": 15, "5 eV": 4.6}, "plasmonic_quality_−ε1/ε2_at_633_nm": 0.3, "colour_CIELAB": {"L*": 85, "a*": -1, "b*": 0, "C*": 1}, "sunlight_absorbed_by_an_opaque_piece_percent": 30, "daylight_through_a_10_nm_film_percent": 16, "width_of_hyperbolic_range_eV": 0.0, "absorption_of_a_small_sphere_in_water_um2_per_um3": {"400 to 700 nm": 11, "700 to 1350 nm": 3.7}, "mean_interband_ε2_from_800_to_2500_nm": 56}, "structure": {"cell": {"a": 10.001, "c": 3.929}, "sites": [["Ca", "2d", "1/3", "2/3", 0.2417], ["Cu", "1a", 0, 0, 0], ["Cu", "6g", 0.1199, 0.4089, 0.7441], ["Al", "6g", 0.0488, 0.6165, 0.7479], ["Al", "6g", 0.1157, 0.8503, 0.2428]], "relaxed_in": "r²SCAN", "starting_structure": "a calculated one from the Alexandria database"}, "ground_state": {"method": "r²SCAN", "program": "dft", "energy_above_hull_meV_per_atom": 62, "magnetic_order": "none"}, "notes_on_the_results": {"notes": ["The free electrons' plasma energy is 4.71 eV (4.2 across c and 5.6 along c). The plasmon is given for light polarised along c, where the crystal conducts best. With the transitions between bands, the lowest plasmon lies at 14.61 eV, where that polarisation's ε₁ rises through zero and ε₂, with the free electrons' part, is 0.44.", "For light polarised along c, the ε₂ of the transitions between bands is already over 1 at 0.3 eV, the lowest energy that is looked at, so no onset is given. A clear window, in which it stays under 1 just above the plasmon, is looked for only where the plasmon lies under 5 eV.", "At 633 nm, depending on the polarisation, it reflects 67% across c and 60% along c, a contrast of 7 points.", "The absorption of a small sphere of it in water has no strong, clear peak between 0.5 and 5 eV, but rises to 99 μm² per μm³ by 5 eV. The sphere's plasmon needs ε₁ near −3.5 and a small ε₂."]}, "run_times": {"this_property": ["r²SCAN single point with independent-particle optics (21 atoms, 192 k-points, 210 bands, k·p interpolation between the k-points): 73 s on 16 vCPUs (Intel Xeon)."]}}